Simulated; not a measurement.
{"formula": "CaCO3·6H2O", "space_group": "C2/c", "property": "band gap under pressure", "method": {"name": "r²SCAN+rVV10, from cells of slightly less and more volume with the shape and atoms relaxed, at 0 K", "program": "dft", "known_error": "In our tests of r²SCAN on nine mostly stiff crystals without moments, the gap's dE/d ln V was on average 1.0 eV from the measured one and its dE/dP 7 meV per GPa, though a soft crystal's error per GPa can be many times that."}, "notes": ["Its molecules, chains or layers are only weakly bound to one another, so the modulus, and any slope per GPa, is rough.", "The remaining notes are on the crystal's structure and ground state.", "In a crystal of molecules, the gap in r²SCAN+rVV10 was typically 35 to 45% narrower than by G₀W₀ in our tests."], "structure": {"cell": {"a": 8.599, "b": 8.222, "c": 10.83, "beta": 110.64}, "sites": [["Ca", "4e", 0, 0.1496, 0.25], ["H", "8f", 0.0779, 0.1902, 0.0012], ["H", "8f", 0.1257, 0.3974, 0.6497], ["H", "8f", 0.1289, 0.4941, 0.334], ["H", "8f", 0.1567, 0.3394, 0.0945], ["H", "8f", 0.1857, 0.4075, 0.5266], ["H", "8f", 0.2149, 0.1155, 0.6419], ["C", "4e", 0, 0.8064, 0.25], ["O", "4e", 0, 0.6503, 0.25], ["O", "8f", 0.0242, 0.1135, 0.6561], ["O", "8f", 0.1242, 0.2252, 0.0939], ["O", "8f", 0.1729, 0.3852, 0.3636], ["O", "8f", 0.2097, 0.4444, 0.618]], "relaxed_in": "r²SCAN+rVV10", "starting_structure": "a measured one from the Crystallography Open Database"}, "values": {"gap_slope_with_pressure_meV_per_GPa": 173, "gap_slope_with_log_volume_eV": -6.55, "least_direct_gap_slope_with_log_volume_eV": -6.69, "hydrostatic_bulk_modulus_GPa": 37.8}, "ground_state": {"method": "r²SCAN+rVV10", "program": "dft", "energy_above_hull_meV_per_atom": 0, "band_gap_eV": 5.63, "magnetic_order": "none"}, "notes_on_the_results": {"notes": ["With 2% less and more volume (steps of 0.02 in ln V), and the shape and atoms relaxed, the pressure changes by +0.79 and −0.72 GPa, which is a bulk modulus of 37.8 GPa. Each 1% of volume changes a by 0.41%, b by 0.21% and c by 0.22%, and the angles too.", "The r²SCAN+rVV10 gap changes by +132 meV when squeezed and by −130 meV when stretched, so dE/d ln V is −6.55 eV and dE/dP is 173.1 meV per GPa.", "The least direct gap changes by +135 meV when squeezed and by −132 meV when stretched, so its dE/d ln V is −6.69 eV and its dE/dP is 176.9 meV per GPa.", "The remaining notes are on the crystal's structure and ground state.", "Its volume ends 5% smaller than in the measured structure from which it began. The calculation leaves out thermal and zero-point expansion."]}, "run_times": {"this_property": ["r²SCAN+rVV10 relaxation in a fixed cell, 9 runs (46 atoms, 120 k-points): from 14 s (1 step) to 49 s (4 steps) on 16 vCPUs (Intel Xeon), summing to 4.5 min.", "r²SCAN+rVV10 single point with band energies, 3 runs (46 atoms, 30 k-points): from 7 s to 17 s (both of those: bands at 37 k-points) on 16 vCPUs (Intel Xeon), summing to 34 s.", "Together these used 81 vCPU-minutes."]}}